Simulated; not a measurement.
{"formula": "TiCuIn2", "space_group": "P4/mmm", "property": "electric field gradients and quadrupole couplings", "method": {"name": "r²SCAN", "program": "dft", "known_error": "In our tests on 74 crystals, none a known magnet or with a U, 83 quadrupole couplings lay typically 10% from the measured ones, but small ones can be far off, and in four salts with nearly degenerate d orbitals Fe's Mössbauer splittings were mostly 1.6 to 3 times too large."}, "notes": ["The gradients are for atoms at rest. Vzz is the tensor's principal value of largest size. A coupling is the size of eQVzz/h, for the isotope's tabulated quadrupole moment Q (Stone, IAEA, INDC(NDS)-0833, 2021).", "Spin–orbit coupling is left out, which can move the gradients at and beside In. In our tests it moved some heavy elements' by next to nothing, and Bi's in Bi₂Se₃ by over half.", "The gradients are those of the magnetic state, whose order, uneven filling of the orbitals or slight distortion can give a site a gradient or an asymmetry that the structure's symmetry forbids. Where it makes a site's atoms differ, the largest is given. An NQR line leaves out the hyperfine field of that order, which would split it."], "caution": "Some of these results are doubtful; see the notes after them.", "values": {"sites": {"Ti": {"Vzz_1e21_V_per_m2": -0.34, "asymmetry": 0.0, "isotope": "49Ti", "quadrupole_coupling_size_MHz": 2.04, "highest_NQR_line_MHz": 0.438}, "Cu": {"Vzz_1e21_V_per_m2": 2.35, "asymmetry": 0.0, "Vzz_axis": "along c", "isotope": "63Cu", "quadrupole_coupling_size_MHz": 12.5, "highest_NQR_line_MHz": 6.25}, "In": {"Vzz_1e21_V_per_m2": 12.5, "asymmetry": 0.27, "isotope": "115In", "quadrupole_coupling_size_MHz": 233, "highest_NQR_line_MHz": 38.5}}}, "structure": {"cell": {"a": 4.232, "c": 3.973}, "sites": [["Ti", "1a", 0, 0, 0], ["Cu", "1c", 0.5, 0.5, 0], ["In", "2e", 0, 0.5, 0.5]], "relaxed_in": "r²SCAN", "starting_structure": "a calculated one from the Alexandria database"}, "ground_state": {"method": "r²SCAN", "program": "dft", "energy_above_hull_meV_per_atom": 59, "magnetic_order": "antiferromagnetic", "kind_of_order_is_decided_in_this_method": false}, "notes_on_the_results": {"notes": ["By Löwdin's projections, Cu's d orbitals hold 9.75 electrons, and dxy + dx²−y² − (dxz + dyz)/2 − dz² is −0.02, with z along the axis of Vzz. These counts move charge from anions to cations, so they compare only between sites with like neighbours, and to about 0.03 electron. A positive imbalance makes Vzz more positive, but uneven p orbitals, which aren't counted, often outweigh it.", "At Ti and In, a coarser mesh of k-points may change the gradient by up to a quarter, or by 0.04 × 10²¹ V/m² where it is small.", "The remaining notes are on the crystal's structure and ground state.", "The magnetic order is undecided, since the lowest states are too close to rank with confidence. Only some starts reach its moments, and DFT often gives such a metal moments that the real one lacks, so this one's may not be real."]}, "run_times": {"this_property": ["r²SCAN single point with electric field gradients, 2 runs (8 atoms, spin-polarised): 39 s (1,296 k-points) and 67 s (2,816 k-points) on 16 vCPUs (AMD EPYC).", "r²SCAN single point (8 atoms, 1,408 k-points, spin-polarised): 48 s on 16 vCPUs (AMD EPYC).", "Together these used 41 vCPU-minutes."]}}